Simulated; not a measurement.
{"material": "amorphous Si₀.₇Al₀.₃O₁.₅₉N₀.₁₈ on 4H-SiC", "family": "amorphous insulators on GaN and silicon carbide", "design": {"channel": "4H-SiC", "host": "Si", "guest": "Al", "share": 0.3, "nitrogen": 0.1}, "what": "one periodic stack of amorphous Si₀.₇Al₀.₃O₁.₅₉N₀.₁₈ and 4H-SiC(0001), with two interfaces", "formula": "Al12C120H24N8O74Si148", "method": "Quenched from the melt with the learned potential PET-MAD, and partly relaxed in r²SCAN with the channel's inner planes held. The barriers use this stack's line-up, HSE06 edges for the channel, and dielectric-dependent PBE0 edges for the vibrating glass. The channel is two mirrored halves, whose backs are capped with hydrogen and face each other across a gap.", "check_against_measurements": {"summary": "Barriers for holes were compared with 18 photoemission values from three groups, mostly of simple oxides on GaN. A change of insulator within one group's values was 0.63 eV off, against 1.03 eV for predicting no change, but among the metal oxides alone it was hardly better than predicting no change. Barriers for electrons failed the same check (1.6 eV off, no better than no change), and oxynitrides, the interface's own dipole and the other properties are unchecked.", "properties": {"barrier for holes": {"bar": "missed, with an error in a change of 0.63 eV, where 0.5 was allowed and predicting no change gives 1.03", "least_change_taken_as_resolved": "0.65 eV"}}, "failed": {"barrier for electrons": "an error in a change of 1.63 eV, against a bar of 0.50 and 1.60 for predicting no change"}}, "known_limit": "Against 12 measured cases on GaN and SiC, ten of this method's conduction edges were within about 0.8 eV, as often high as low. MgO's was about 3 eV too low, and that of an oxide of Al and Ti 1.5 eV too high. So a change in the barrier for electrons between insulators was no better than predicting none.", "caveats": ["By our own rule, a cell is partly crystallised if its cations' strongest Bragg peak is over half a perfect crystal's. Glassy ones have 0.15 to 0.4 of it, and some lie between.", "The hybrid's gaps of these glasses can miss those of real films by about 2 eV either way. Silica's is 9.9 eV against a measured 8.9 (Afanas'ev and Stesmans, 2000), and MgO's barriers on GaN are 2.3 eV for holes and 0.1 for electrons, against a measured 1.2 and 2.8 (Supardan and colleagues, 2019)."], "against_photoemission": "This very pair wasn't compared. In the check's SiO₂ on 4H-SiC, the insulator's conduction edge over the channel's valence edge is 0.13 eV above one group's measured value, and the barrier for holes is 0.88 eV above one group's measured value. Nitrogen moves the valence edge, and this design may miss by another amount.", "quench_ps": 13.8, "partly_crystallised": false, "strongest_bragg_peak_of_the_cations": 0.204, "barriers_ev": {"electrons": 2.11, "holes": 2.839}, "r2scan_gap_at_one_k_point_ev": 2.947, "largest_force_left_ev_angstrom": 0.071, "structure_from_learned_potential": {"lattice_angstrom": [[9.228, 5.328, 0.0], [-9.228, 5.328, 0.0], [0.0, 0.0, 45.998]], "sites_fractional": [["Si", 0.9935, 0.5007, 0.5969], ["Si", 0.1638, 0.8396, 0.5944], ["Si", 0.0015, 0.0064, 0.5971], ["Si", 0.17, 0.3379, 0.5964], ["Si", 0.3319, 0.6734, 0.5961], ["Si", 0.335, 0.1752, 0.5948], ["Si", 0.5021, 0.506, 0.5949], ["Si", 0.6662, 0.8434, 0.5959], ["Si", 0.4961, 0.0059, 0.5942], ["Si", 0.669, 0.3422, 0.5959], ["Si", 0.8317, 0.6615, 0.5982], ["Si", 0.8338, 0.17, 0.5957], ["C", 0.1642, 0.6694, 0.5833], ["C", 0.3311, 0.0061, 0.5811], ["C", 0.1662, 0.1706, 0.5819], ["C", 0.3336, 0.5076, 0.5826], ["C", 0.4968, 0.8372, 0.582], ["C", 0.5017, 0.3391, 0.5812], ["C", 0.6688, 0.6742, 0.5839], ["C", 0.835, 0.0045, 0.5821], ["C", 0.6661, 0.1704, 0.5827], ["C", 0.8338, 0.5025, 0.5806], ["C", 0.9959, 0.8357, 0.5836], ["C", 0.0017, 0.3368, 0.5835], ["Si", 0.166, 0.6666, 0.5413], ["Si", 0.3329, 0.0014, 0.5405], ["Si", 0.1661, 0.1671, 0.541], ["Si", 0.3332, 0.5017, 0.5411], ["Si", 0.4991, 0.8333, 0.5408], ["Si", 0.5007, 0.3344, 0.5407], ["Si", 0.6676, 0.668, 0.5418], ["Si", 0.834, 0.0006, 0.5411], ["Si", 0.6667, 0.1675, 0.5412], ["Si", 0.8334, 0.5005, 0.5408], ["Si", 0.9986, 0.8334, 0.5417], ["Si", 0.0002, 0.3338, 0.5416], ["C", 0.1667, 0.5, 0.5275], ["C", 0.3333, 0.8333, 0.5275], ["C", 0.1667, 1.0, 0.5275], ["C", 0.3333, 0.3333, 0.5275], ["C", 0.5, 0.6667, 0.5275], ["C", 0.5, 0.1667, 0.5275], ["C", 0.6667, 0.5, 0.5275], ["C", 0.8333, 0.8333, 0.5275], ["C", 0.6667, 1.0, 0.5275], ["C", 0.8333, 0.3333, 0.5275], ["C", 0.0, 0.6667, 0.5275], ["C", 0.0, 0.1667, 0.5275], ["Si", 0.1667, 0.5, 0.4863], ["Si", 0.3333, 0.8333, 0.4863], ["Si", 0.1667, 1.0, 0.4863], ["Si", 0.3333, 0.3333, 0.4863], ["Si", 0.5, 0.6667, 0.4863], ["Si", 0.5, 0.1667, 0.4863], ["Si", 0.6667, 0.5, 0.4863], ["Si", 0.8333, 0.8333, 0.4863], ["Si", 0.6667, 1.0, 0.4863], ["Si", 0.8333, 0.3333, 0.4863], ["Si", 0.0, 0.6667, 0.4863], ["Si", 0.0, 0.1667, 0.4863], ["C", 0.1667, 0.6667, 0.4726], ["C", 0.3333, 0.0, 0.4726], ["C", 0.1667, 0.1667, 0.4726], ["C", 0.3333, 0.5, 0.4726], ["C", 0.5, 0.8333, 0.4726], ["C", 0.5, 0.3333, 0.4726], ["C", 0.6667, 0.6667, 0.4726], ["C", 0.8333, 0.0, 0.4726], ["C", 0.6667, 0.1667, 0.4726], ["C", 0.8333, 0.5, 0.4726], ["C", 0.0, 0.8333, 0.4726], ["C", 0.0, 0.3333, 0.4726], ["Si", 0.1667, 0.6667, 0.4315], ["Si", 0.3333, 0.0, 0.4315], ["Si", 0.1667, 0.1667, 0.4315], ["Si", 0.3333, 0.5, 0.4315], ["Si", 0.5, 0.8333, 0.4315], ["Si", 0.5, 0.3333, 0.4315], ["Si", 0.6667, 0.6667, 0.4315], ["Si", 0.8333, 0.0, 0.4315], ["Si", 0.6667, 0.1667, 0.4315], ["Si", 0.8333, 0.5, 0.4315], ["Si", 0.0, 0.8333, 0.4315], ["Si", 0.0, 0.3333, 0.4315], ["C", 1.0, 0.5, 0.418], ["C", 0.1667, 0.8333, 0.418], ["C", 0.0, 0.0, 0.418], ["C", 0.1667, 0.3333, 0.418], ["C", 0.3333, 0.6667, 0.418], ["C", 0.3333, 0.1667, 0.418], ["C", 0.5, 0.5, 0.418], ["C", 0.6667, 0.8333, 0.418], ["C", 0.5, 1.0, 0.418], ["C", 0.6667, 0.3333, 0.418], ["C", 0.8333, 0.6667, 0.418], ["C", 0.8333, 0.1667, 0.418], ["Si", 1.0, 0.5, 0.3768], ["Si", 0.1667, 0.8333, 0.3768], ["Si", 0.0, 0.0, 0.3768], ["Si", 0.1667, 0.3333, 0.3768], ["Si", 0.3333, 0.6667, 0.3768], ["Si", 0.3333, 0.1667, 0.3768], ["Si", 0.5, 0.5, 0.3768], ["Si", 0.6667, 0.8333, 0.3768], ["Si", 0.5, 1.0, 0.3768], ["Si", 0.6667, 0.3333, 0.3768], ["Si", 0.8333, 0.6667, 0.3768], ["Si", 0.8333, 0.1667, 0.3768], ["C", 0.1667, 0.6667, 0.3631], ["C", 0.3333, 0.0, 0.3631], ["C", 0.1667, 0.1667, 0.3631], ["C", 0.3333, 0.5, 0.3631], ["C", 0.5, 0.8333, 0.3631], ["C", 0.5, 0.3333, 0.3631], ["C", 0.6667, 0.6667, 0.3631], ["C", 0.8333, 0.0, 0.3631], ["C", 0.6667, 0.1667, 0.3631], ["C", 0.8333, 0.5, 0.3631], ["C", 0.0, 0.8333, 0.3631], ["C", 0.0, 0.3333, 0.3631], ["H", 0.1667, 0.6667, 0.3398], ["H", 0.3333, 0.0, 0.3398], ["H", 0.1667, 0.1667, 0.3398], ["H", 0.3333, 0.5, 0.3398], ["H", 0.5, 0.8333, 0.3398], ["H", 0.5, 0.3333, 0.3398], ["H", 0.6667, 0.6667, 0.3398], ["H", 0.8333, 0.0, 0.3398], ["H", 0.6667, 0.1667, 0.3398], ["H", 0.8333, 0.5, 0.3398], ["H", 0.0, 0.8333, 0.3398], ["H", 0.0, 0.3333, 0.3398], ["Si", 0.9988, 0.5011, 0.0014], ["Si", 0.1649, 0.8341, 0.9999], ["Si", 0.0107, 0.0046, 0.9977], ["Si", 0.1697, 0.3373, 0.9998], ["Si", 0.333, 0.6699, 0.0012], ["Si", 0.3378, 0.1717, 0.0003], ["Si", 0.5017, 0.5002, 0.001], ["Si", 0.6676, 0.835, 0.9996], ["Si", 0.5002, 0.0017, 0.9993], ["Si", 0.6652, 0.3356, 0.0015], ["Si", 0.831, 0.6739, 0.9985], ["Si", 0.8349, 0.175, 0.999], ["C", 0.165, 0.6667, 0.0141], ["C", 0.3329, 0.0015, 0.0129], ["C", 0.1703, 0.1708, 0.0132], ["C", 0.3355, 0.5038, 0.0134], ["C", 0.5009, 0.8358, 0.0139], ["C", 0.5012, 0.3353, 0.0156], ["C", 0.6668, 0.6688, 0.0141], ["C", 0.8391, 0.0063, 0.0109], ["C", 0.6671, 0.1687, 0.0134], ["C", 0.8339, 0.5052, 0.0125], ["C", 0.9994, 0.8354, 0.0132], ["C", 0.0012, 0.3364, 0.0137], ["Si", 0.1662, 0.6665, 0.0551], ["Si", 0.3332, 0.0003, 0.0543], ["Si", 0.1671, 0.167, 0.0544], ["Si", 0.334, 0.5007, 0.0547], ["Si", 0.5003, 0.8337, 0.0548], ["Si", 0.5, 0.3334, 0.0556], ["Si", 0.6668, 0.6671, 0.0548], ["Si", 0.8349, 0.0014, 0.0536], ["Si", 0.6665, 0.1665, 0.0547], ["Si", 0.8335, 0.5016, 0.0546], ["Si", 0.9995, 0.8339, 0.0543], ["Si", 0.0001, 0.3336, 0.0549], ["C", 0.1667, 0.5, 0.0683], ["C", 0.3333, 0.8333, 0.0683], ["C", 0.1667, 1.0, 0.0683], ["C", 0.3333, 0.3333, 0.0683], ["C", 0.5, 0.6667, 0.0683], ["C", 0.5, 0.1667, 0.0683], ["C", 0.6667, 0.5, 0.0683], ["C", 0.8333, 0.8333, 0.0683], ["C", 0.6667, 1.0, 0.0683], ["C", 0.8333, 0.3333, 0.0683], ["C", 0.0, 0.6667, 0.0683], ["C", 0.0, 0.1667, 0.0683], ["Si", 0.1667, 0.5, 0.1095], ["Si", 0.3333, 0.8333, 0.1095], ["Si", 0.1667, 1.0, 0.1095], ["Si", 0.3333, 0.3333, 0.1095], ["Si", 0.5, 0.6667, 0.1095], ["Si", 0.5, 0.1667, 0.1095], ["Si", 0.6667, 0.5, 0.1095], ["Si", 0.8333, 0.8333, 0.1095], ["Si", 0.6667, 1.0, 0.1095], ["Si", 0.8333, 0.3333, 0.1095], ["Si", 0.0, 0.6667, 0.1095], ["Si", 0.0, 0.1667, 0.1095], ["C", 0.1667, 0.6667, 0.1232], ["C", 0.3333, 0.0, 0.1232], ["C", 0.1667, 0.1667, 0.1232], ["C", 0.3333, 0.5, 0.1232], ["C", 0.5, 0.8333, 0.1232], ["C", 0.5, 0.3333, 0.1232], ["C", 0.6667, 0.6667, 0.1232], ["C", 0.8333, 0.0, 0.1232], ["C", 0.6667, 0.1667, 0.1232], ["C", 0.8333, 0.5, 0.1232], ["C", 0.0, 0.8333, 0.1232], ["C", 0.0, 0.3333, 0.1232], ["Si", 0.1667, 0.6667, 0.1642], ["Si", 0.3333, 0.0, 0.1642], ["Si", 0.1667, 0.1667, 0.1642], ["Si", 0.3333, 0.5, 0.1642], ["Si", 0.5, 0.8333, 0.1642], ["Si", 0.5, 0.3333, 0.1642], ["Si", 0.6667, 0.6667, 0.1642], ["Si", 0.8333, 0.0, 0.1642], ["Si", 0.6667, 0.1667, 0.1642], ["Si", 0.8333, 0.5, 0.1642], ["Si", 0.0, 0.8333, 0.1642], ["Si", 0.0, 0.3333, 0.1642], ["C", 1.0, 0.5, 0.1778], ["C", 0.1667, 0.8333, 0.1778], ["C", 0.0, 0.0, 0.1778], ["C", 0.1667, 0.3333, 0.1778], ["C", 0.3333, 0.6667, 0.1778], ["C", 0.3333, 0.1667, 0.1778], ["C", 0.5, 0.5, 0.1778], ["C", 0.6667, 0.8333, 0.1778], ["C", 0.5, 1.0, 0.1778], ["C", 0.6667, 0.3333, 0.1778], ["C", 0.8333, 0.6667, 0.1778], ["C", 0.8333, 0.1667, 0.1778], ["Si", 1.0, 0.5, 0.219], ["Si", 0.1667, 0.8333, 0.219], ["Si", 0.0, 0.0, 0.219], ["Si", 0.1667, 0.3333, 0.219], ["Si", 0.3333, 0.6667, 0.219], ["Si", 0.3333, 0.1667, 0.219], ["Si", 0.5, 0.5, 0.219], ["Si", 0.6667, 0.8333, 0.219], ["Si", 0.5, 1.0, 0.219], ["Si", 0.6667, 0.3333, 0.219], ["Si", 0.8333, 0.6667, 0.219], ["Si", 0.8333, 0.1667, 0.219], ["C", 0.1667, 0.6667, 0.2327], ["C", 0.3333, 0.0, 0.2327], ["C", 0.1667, 0.1667, 0.2327], ["C", 0.3333, 0.5, 0.2327], ["C", 0.5, 0.8333, 0.2327], ["C", 0.5, 0.3333, 0.2327], ["C", 0.6667, 0.6667, 0.2327], ["C", 0.8333, 0.0, 0.2327], ["C", 0.6667, 0.1667, 0.2327], ["C", 0.8333, 0.5, 0.2327], ["C", 0.0, 0.8333, 0.2327], ["C", 0.0, 0.3333, 0.2327], ["H", 0.1667, 0.6667, 0.2559], ["H", 0.3333, 0.0, 0.2559], ["H", 0.1667, 0.1667, 0.2559], ["H", 0.3333, 0.5, 0.2559], ["H", 0.5, 0.8333, 0.2559], ["H", 0.5, 0.3333, 0.2559], ["H", 0.6667, 0.6667, 0.2559], ["H", 0.8333, 0.0, 0.2559], ["H", 0.6667, 0.1667, 0.2559], ["H", 0.8333, 0.5, 0.2559], ["H", 0.0, 0.8333, 0.2559], ["H", 0.0, 0.3333, 0.2559], ["O", 0.1807, 0.8532, 0.6302], ["O", 0.2121, 0.5458, 0.6887], ["O", 0.1148, 0.1638, 0.9163], ["O", 0.6646, 0.83, 0.7315], ["O", 0.8395, 0.2138, 0.9634], ["O", 0.0838, 0.0392, 0.858], ["Al", 0.251, 0.2712, 0.705], ["O", 0.0456, 0.0047, 0.9632], ["N", 0.0405, 0.7433, 0.8618], ["O", 0.1547, 0.8126, 0.9651], ["Al", 0.9245, 0.3181, 0.8853], ["O", 0.707, 0.4966, 0.8686], ["Si", 0.6393, 0.497, 0.8344], ["O", 0.6837, 0.6651, 0.8275], ["O", 0.8336, 0.2914, 0.7772], ["Si", 0.701, 0.2012, 0.696], ["Al", 0.6429, 0.8792, 0.6977], ["O", 0.0098, 0.0226, 0.6327], ["Al", 0.1848, 0.3381, 0.928], ["Si", 0.3298, 0.8419, 0.7644], ["Si", 0.1133, 0.6503, 0.8777], ["O", 0.0979, 0.1356, 0.6885], ["O", 0.601, 0.1026, 0.8164], ["O", 0.9003, 0.5822, 0.6799], ["O", 0.4905, 0.8697, 0.8401], ["O", 0.6819, 0.3594, 0.6306], ["O", 0.2012, 0.3442, 0.6316], ["O", 0.8223, 0.9658, 0.6738], ["O", 0.8028, 0.6915, 0.719], ["Si", 0.6931, 0.7026, 0.7421], ["O", 0.13, 0.9376, 0.9065], ["O", 0.8155, 0.6872, 0.9629], ["O", 0.4854, 0.4916, 0.6301], ["O", 0.6065, 0.189, 0.8727], ["O", 0.9992, 0.5007, 0.9627], ["O", 0.4675, 0.3992, 0.8311], ["Si", 0.7442, 0.762, 0.9413], ["Al", 0.0912, 0.8984, 0.7903], ["Si", 0.327, 0.4144, 0.8214], ["O", 0.9893, 0.8584, 0.6766], ["O", 0.3646, 0.1944, 0.9648], ["O", 0.7836, 0.7587, 0.7722], ["Al", 0.5019, 0.838, 0.9495], ["N", 0.2802, 0.7093, 0.7372], ["Si", 0.0585, 0.1713, 0.8476], ["O", 0.5395, 0.2305, 0.7695], ["O", 0.7171, 0.9109, 0.8084], ["O", 0.5228, 0.3345, 0.9175], ["Si", 0.7835, 0.7985, 0.8058], ["Si", 0.7305, 0.0204, 0.6517], ["O", 0.084, 0.7777, 0.7178], ["Al", 0.6877, 0.2873, 0.794], ["Si", 0.1977, 0.5321, 0.7246], ["Si", 0.4765, 0.6347, 0.9058], ["O", 0.0079, 0.2026, 0.7574], ["N", 0.7523, 0.4519, 0.8173], ["Al", 0.1634, 0.6748, 0.9479], ["O", 0.2577, 0.6695, 0.8631], ["Al", 0.4861, 0.0509, 0.8513], ["O", 0.5028, 0.7204, 0.6817], ["N", 0.637, 0.0335, 0.68], ["Si", 0.3238, 0.8702, 0.645], ["Si", 0.5841, 0.9422, 0.8089], ["O", 0.568, 0.2125, 0.7115], ["Si", 0.9914, 0.0029, 0.6681], ["Si", 0.5094, 0.3363, 0.9516], ["Si", 0.9047, 0.3499, 0.9415], ["Si", 0.9158, 0.2832, 0.749], ["Si", 0.2552, 0.8314, 0.7147], ["N", 0.6557, 0.824, 0.9629], ["O", 0.0122, 0.1482, 0.8135], ["O", 0.9783, 0.4828, 0.8664], ["O", 0.4701, 0.995, 0.63], ["O", 0.6266, 0.649, 0.9183], ["O", 0.4953, 0.6505, 0.8705], ["O", 0.3045, 0.9898, 0.8583], ["O", 0.8285, 0.1586, 0.6313], ["O", 0.5028, 0.9889, 0.9641], ["O", 0.6545, 0.3401, 0.9658], ["Al", 0.384, 0.4034, 0.7549], ["O", 0.2097, 0.329, 0.8473], ["O", 0.4658, 0.7772, 0.9145], ["O", 0.8045, 0.2005, 0.7226], ["O", 0.3349, 0.4847, 0.9138], ["O", 0.356, 0.2436, 0.7335], ["O", 0.2653, 0.4208, 0.7287], ["O", 0.6575, 0.876, 0.6305], ["O", 0.0352, 0.4448, 0.7369], ["O", 0.4742, 0.8706, 0.782], ["O", 0.8293, 0.6284, 0.6323], ["O", 0.3242, 0.6855, 0.9648], ["Si", 0.9373, 0.7221, 0.6981], ["O", 0.5026, 0.4755, 0.9657], ["Si", 0.0458, 0.0003, 0.9269], ["O", 0.3406, 0.1985, 0.6303], ["Si", 0.345, 0.6839, 0.6731], ["N", 0.3125, 0.8281, 0.6801], ["O", 0.5511, 0.551, 0.75], ["O", 0.3288, 0.7068, 0.6354], ["O", 0.0266, 0.3545, 0.9187], ["O", 0.2034, 0.8261, 0.7868], ["Si", 0.4587, 0.1636, 0.7389], ["Al", 0.646, 0.3393, 0.893], ["Al", 0.8844, 0.564, 0.8477], ["O", 0.3703, 0.36, 0.6778], ["O", 0.1339, 0.058, 0.7745], ["O", 0.9399, 0.1896, 0.8662], ["O", 0.1269, 0.6499, 0.912], ["N", 0.3562, 0.9743, 0.7385], ["N", 0.2708, 0.3443, 0.7878], ["Si", 0.3491, 0.346, 0.644], ["O", 0.974, 0.4906, 0.6319], ["O", 0.8021, 0.3423, 0.9132], ["Si", 0.1043, 0.1885, 0.7832], ["O", 0.3703, 0.5871, 0.821], ["Si", 0.1389, 0.9304, 0.8707], ["Si", 0.4032, 0.6909, 0.849], ["Si", 0.8313, 0.4743, 0.6512], ["O", 0.873, 0.8875, 0.9216], ["O", 0.9493, 0.8473, 0.8139], ["O", 0.7885, 0.3299, 0.6737], ["O", 0.1686, 0.3458, 0.9653]]}, "structure_after_r2scan": {"lattice_angstrom": [[9.228, 5.328, 0.0], [-9.228, 5.328, 0.0], [0.0, 0.0, 45.998]], "sites_fractional": [["Si", 0.9929, 0.4962, 0.5966], ["Si", 0.1636, 0.8354, 0.5947], ["Si", 0.0008, 0.0018, 0.5969], ["Si", 0.1691, 0.3337, 0.5963], ["Si", 0.3313, 0.6682, 0.5957], ["Si", 0.3343, 0.171, 0.5947], ["Si", 0.5013, 0.5019, 0.595], ["Si", 0.666, 0.839, 0.5957], ["Si", 0.495, 0.0011, 0.5944], ["Si", 0.668, 0.3377, 0.5957], ["Si", 0.8313, 0.6575, 0.5982], ["Si", 0.8329, 0.1657, 0.5958], ["C", 0.1638, 0.6656, 0.5833], ["C", 0.3306, 0.0025, 0.5813], ["C", 0.1654, 0.1667, 0.5819], ["C", 0.333, 0.5035, 0.5825], ["C", 0.4965, 0.8334, 0.5821], ["C", 0.5013, 0.3355, 0.5812], ["C", 0.6682, 0.6703, 0.584], ["C", 0.8347, 0.001, 0.582], ["C", 0.6652, 0.1665, 0.5829], ["C", 0.833, 0.4987, 0.5806], ["C", 0.9959, 0.8321, 0.5836], ["C", 0.001, 0.333, 0.5835], ["Si", 0.1658, 0.6659, 0.5414], ["Si", 0.3328, 0.001, 0.5406], ["Si", 0.1659, 0.1664, 0.5411], ["Si", 0.3331, 0.5011, 0.5411], ["Si", 0.499, 0.8327, 0.5409], ["Si", 0.5007, 0.3338, 0.5408], ["Si", 0.6676, 0.6674, 0.5419], ["Si", 0.8341, 0.0001, 0.5412], ["Si", 0.6664, 0.1668, 0.5414], ["Si", 0.8333, 0.4999, 0.5408], ["Si", 0.9986, 0.8328, 0.5418], ["Si", 0.0002, 0.333, 0.5416], ["C", 0.1667, 0.5, 0.5275], ["C", 0.3333, 0.8333, 0.5275], ["C", 0.1667, 1.0, 0.5275], ["C", 0.3333, 0.3333, 0.5275], ["C", 0.5, 0.6667, 0.5275], ["C", 0.5, 0.1667, 0.5275], ["C", 0.6667, 0.5, 0.5275], ["C", 0.8333, 0.8333, 0.5275], ["C", 0.6667, 1.0, 0.5275], ["C", 0.8333, 0.3333, 0.5275], ["C", 0.0, 0.6667, 0.5275], ["C", 0.0, 0.1667, 0.5275], ["Si", 0.1667, 0.5, 0.4863], ["Si", 0.3333, 0.8333, 0.4863], ["Si", 0.1667, 1.0, 0.4863], ["Si", 0.3333, 0.3333, 0.4863], ["Si", 0.5, 0.6667, 0.4863], ["Si", 0.5, 0.1667, 0.4863], ["Si", 0.6667, 0.5, 0.4863], ["Si", 0.8333, 0.8333, 0.4863], ["Si", 0.6667, 1.0, 0.4863], ["Si", 0.8333, 0.3333, 0.4863], ["Si", 0.0, 0.6667, 0.4863], ["Si", 0.0, 0.1667, 0.4863], ["C", 0.1667, 0.6667, 0.4726], ["C", 0.3333, 0.0, 0.4726], ["C", 0.1667, 0.1667, 0.4726], ["C", 0.3333, 0.5, 0.4726], ["C", 0.5, 0.8333, 0.4726], ["C", 0.5, 0.3333, 0.4726], ["C", 0.6667, 0.6667, 0.4726], ["C", 0.8333, 0.0, 0.4726], ["C", 0.6667, 0.1667, 0.4726], ["C", 0.8333, 0.5, 0.4726], ["C", 0.0, 0.8333, 0.4726], ["C", 0.0, 0.3333, 0.4726], ["Si", 0.1667, 0.6667, 0.4315], ["Si", 0.3333, 0.0, 0.4315], ["Si", 0.1667, 0.1667, 0.4315], ["Si", 0.3333, 0.5, 0.4315], ["Si", 0.5, 0.8333, 0.4315], ["Si", 0.5, 0.3333, 0.4315], ["Si", 0.6667, 0.6667, 0.4315], ["Si", 0.8333, 0.0, 0.4315], ["Si", 0.6667, 0.1667, 0.4315], ["Si", 0.8333, 0.5, 0.4315], ["Si", 0.0, 0.8333, 0.4315], ["Si", 0.0, 0.3333, 0.4315], ["C", 1.0, 0.5, 0.418], ["C", 0.1667, 0.8333, 0.418], ["C", 0.0, 0.0, 0.418], ["C", 0.1667, 0.3333, 0.418], ["C", 0.3333, 0.6667, 0.418], ["C", 0.3333, 0.1667, 0.418], ["C", 0.5, 0.5, 0.418], ["C", 0.6667, 0.8333, 0.418], ["C", 0.5, 1.0, 0.418], ["C", 0.6667, 0.3333, 0.418], ["C", 0.8333, 0.6667, 0.418], ["C", 0.8333, 0.1667, 0.418], ["Si", 1.0, 0.5, 0.3768], ["Si", 0.1667, 0.8333, 0.3768], ["Si", 0.0, 0.0, 0.3768], ["Si", 0.1667, 0.3333, 0.3768], ["Si", 0.3333, 0.6667, 0.3768], ["Si", 0.3333, 0.1667, 0.3768], ["Si", 0.5, 0.5, 0.3768], ["Si", 0.6667, 0.8333, 0.3768], ["Si", 0.5, 1.0, 0.3768], ["Si", 0.6667, 0.3333, 0.3768], ["Si", 0.8333, 0.6667, 0.3768], ["Si", 0.8333, 0.1667, 0.3768], ["C", 0.1667, 0.6667, 0.3631], ["C", 0.3333, 0.0, 0.3631], ["C", 0.1667, 0.1667, 0.3631], ["C", 0.3333, 0.5, 0.3631], ["C", 0.5, 0.8333, 0.3631], ["C", 0.5, 0.3333, 0.3631], ["C", 0.6667, 0.6667, 0.3631], ["C", 0.8333, 0.0, 0.3631], ["C", 0.6667, 0.1667, 0.3631], ["C", 0.8333, 0.5, 0.3631], ["C", 0.0, 0.8333, 0.3631], ["C", 0.0, 0.3333, 0.3631], ["H", 0.1667, 0.6667, 0.3398], ["H", 0.3333, 0.0, 0.3398], ["H", 0.1667, 0.1667, 0.3398], ["H", 0.3333, 0.5, 0.3398], ["H", 0.5, 0.8333, 0.3398], ["H", 0.5, 0.3333, 0.3398], ["H", 0.6667, 0.6667, 0.3398], ["H", 0.8333, 0.0, 0.3398], ["H", 0.6667, 0.1667, 0.3398], ["H", 0.8333, 0.5, 0.3398], ["H", 0.0, 0.8333, 0.3398], ["H", 0.0, 0.3333, 0.3398], ["Si", 0.9978, 0.4967, 0.0014], ["Si", 0.1635, 0.83, 0.9996], ["Si", 0.0101, 0.0011, 0.998], ["Si", 0.1689, 0.3337, 0.9998], ["Si", 0.3327, 0.6665, 0.0012], ["Si", 0.337, 0.1681, 0.0003], ["Si", 0.5012, 0.4966, 0.0008], ["Si", 0.6672, 0.8314, 0.9995], ["Si", 0.4997, 0.9981, 0.999], ["Si", 0.6651, 0.3324, 0.0015], ["Si", 0.8307, 0.6708, 0.9987], ["Si", 0.8342, 0.1706, 0.9993], ["C", 0.1644, 0.6632, 0.0139], ["C", 0.3322, 0.998, 0.0126], ["C", 0.1698, 0.1678, 0.0133], ["C", 0.3352, 0.5008, 0.0133], ["C", 0.5005, 0.8328, 0.0139], ["C", 0.5007, 0.3321, 0.0156], ["C", 0.6661, 0.6655, 0.0141], ["C", 0.8384, 0.0027, 0.0109], ["C", 0.6665, 0.1656, 0.0133], ["C", 0.8337, 0.5024, 0.0124], ["C", 0.9992, 0.8324, 0.0133], ["C", 0.0006, 0.333, 0.0138], ["Si", 0.1659, 0.6658, 0.055], ["Si", 0.333, 0.9997, 0.0542], ["Si", 0.1671, 0.1666, 0.0544], ["Si", 0.334, 0.5003, 0.0546], ["Si", 0.5002, 0.8331, 0.0547], ["Si", 0.4999, 0.3329, 0.0555], ["Si", 0.6665, 0.6664, 0.0547], ["Si", 0.8348, 0.0009, 0.0536], ["Si", 0.6662, 0.1659, 0.0546], ["Si", 0.8334, 0.5011, 0.0545], ["Si", 0.9996, 0.8333, 0.0543], ["Si", 0.0, 0.333, 0.0548], ["C", 0.1667, 0.5, 0.0683], ["C", 0.3333, 0.8333, 0.0683], ["C", 0.1667, 1.0, 0.0683], ["C", 0.3333, 0.3333, 0.0683], ["C", 0.5, 0.6667, 0.0683], ["C", 0.5, 0.1667, 0.0683], ["C", 0.6667, 0.5, 0.0683], ["C", 0.8333, 0.8333, 0.0683], ["C", 0.6667, 1.0, 0.0683], ["C", 0.8333, 0.3333, 0.0683], ["C", 0.0, 0.6667, 0.0683], ["C", 0.0, 0.1667, 0.0683], ["Si", 0.1667, 0.5, 0.1095], ["Si", 0.3333, 0.8333, 0.1095], ["Si", 0.1667, 1.0, 0.1095], ["Si", 0.3333, 0.3333, 0.1095], ["Si", 0.5, 0.6667, 0.1095], ["Si", 0.5, 0.1667, 0.1095], ["Si", 0.6667, 0.5, 0.1095], ["Si", 0.8333, 0.8333, 0.1095], ["Si", 0.6667, 1.0, 0.1095], ["Si", 0.8333, 0.3333, 0.1095], ["Si", 0.0, 0.6667, 0.1095], ["Si", 0.0, 0.1667, 0.1095], ["C", 0.1667, 0.6667, 0.1232], ["C", 0.3333, 0.0, 0.1232], ["C", 0.1667, 0.1667, 0.1232], ["C", 0.3333, 0.5, 0.1232], ["C", 0.5, 0.8333, 0.1232], ["C", 0.5, 0.3333, 0.1232], ["C", 0.6667, 0.6667, 0.1232], ["C", 0.8333, 0.0, 0.1232], ["C", 0.6667, 0.1667, 0.1232], ["C", 0.8333, 0.5, 0.1232], ["C", 0.0, 0.8333, 0.1232], ["C", 0.0, 0.3333, 0.1232], ["Si", 0.1667, 0.6667, 0.1642], ["Si", 0.3333, 0.0, 0.1642], ["Si", 0.1667, 0.1667, 0.1642], ["Si", 0.3333, 0.5, 0.1642], ["Si", 0.5, 0.8333, 0.1642], ["Si", 0.5, 0.3333, 0.1642], ["Si", 0.6667, 0.6667, 0.1642], ["Si", 0.8333, 0.0, 0.1642], ["Si", 0.6667, 0.1667, 0.1642], ["Si", 0.8333, 0.5, 0.1642], ["Si", 0.0, 0.8333, 0.1642], ["Si", 0.0, 0.3333, 0.1642], ["C", 1.0, 0.5, 0.1778], ["C", 0.1667, 0.8333, 0.1778], ["C", 0.0, 0.0, 0.1778], ["C", 0.1667, 0.3333, 0.1778], ["C", 0.3333, 0.6667, 0.1778], ["C", 0.3333, 0.1667, 0.1778], ["C", 0.5, 0.5, 0.1778], ["C", 0.6667, 0.8333, 0.1778], ["C", 0.5, 1.0, 0.1778], ["C", 0.6667, 0.3333, 0.1778], ["C", 0.8333, 0.6667, 0.1778], ["C", 0.8333, 0.1667, 0.1778], ["Si", 1.0, 0.5, 0.219], ["Si", 0.1667, 0.8333, 0.219], ["Si", 0.0, 0.0, 0.219], ["Si", 0.1667, 0.3333, 0.219], ["Si", 0.3333, 0.6667, 0.219], ["Si", 0.3333, 0.1667, 0.219], ["Si", 0.5, 0.5, 0.219], ["Si", 0.6667, 0.8333, 0.219], ["Si", 0.5, 1.0, 0.219], ["Si", 0.6667, 0.3333, 0.219], ["Si", 0.8333, 0.6667, 0.219], ["Si", 0.8333, 0.1667, 0.219], ["C", 0.1667, 0.6667, 0.2327], ["C", 0.3333, 0.0, 0.2327], ["C", 0.1667, 0.1667, 0.2327], ["C", 0.3333, 0.5, 0.2327], ["C", 0.5, 0.8333, 0.2327], ["C", 0.5, 0.3333, 0.2327], ["C", 0.6667, 0.6667, 0.2327], ["C", 0.8333, 0.0, 0.2327], ["C", 0.6667, 0.1667, 0.2327], ["C", 0.8333, 0.5, 0.2327], ["C", 0.0, 0.8333, 0.2327], ["C", 0.0, 0.3333, 0.2327], ["H", 0.1667, 0.6667, 0.2559], ["H", 0.3333, 0.0, 0.2559], ["H", 0.1667, 0.1667, 0.2559], ["H", 0.3333, 0.5, 0.2559], ["H", 0.5, 0.8333, 0.2559], ["H", 0.5, 0.3333, 0.2559], ["H", 0.6667, 0.6667, 0.2559], ["H", 0.8333, 0.0, 0.2559], ["H", 0.6667, 0.1667, 0.2559], ["H", 0.8333, 0.5, 0.2559], ["H", 0.0, 0.8333, 0.2559], ["H", 0.0, 0.3333, 0.2559], ["O", 0.1804, 0.8454, 0.6305], ["O", 0.2115, 0.5327, 0.6887], ["O", 0.1236, 0.1558, 0.9166], ["O", 0.6626, 0.8145, 0.731], ["O", 0.8398, 0.2054, 0.9635], ["O", 0.0798, 0.0181, 0.8582], ["Al", 0.2528, 0.2576, 0.705], ["O", 0.0463, 0.9993, 0.9635], ["N", 0.038, 0.7241, 0.8624], ["O", 0.1507, 0.8037, 0.9648], ["Al", 0.9216, 0.2986, 0.8855], ["O", 0.7056, 0.4783, 0.8686], ["Si", 0.6373, 0.4754, 0.8342], ["O", 0.6778, 0.6414, 0.8265], ["O", 0.8299, 0.2683, 0.777], ["Si", 0.701, 0.1885, 0.6959], ["Al", 0.6432, 0.8669, 0.6973], ["O", 0.0085, 0.013, 0.6326], ["Al", 0.187, 0.329, 0.9285], ["Si", 0.3286, 0.8246, 0.7647], ["Si", 0.1118, 0.6316, 0.8779], ["O", 0.1009, 0.1222, 0.6882], ["O", 0.5989, 0.0822, 0.8171], ["O", 0.9007, 0.571, 0.6796], ["O", 0.4851, 0.8476, 0.84], ["O", 0.6806, 0.3532, 0.6306], ["O", 0.2006, 0.3391, 0.6316], ["O", 0.8235, 0.9569, 0.6739], ["O", 0.8004, 0.6761, 0.7186], ["Si", 0.6907, 0.687, 0.7417], ["O", 0.1265, 0.9216, 0.9072], ["O", 0.8164, 0.6841, 0.9631], ["O", 0.4834, 0.4856, 0.6302], ["O", 0.6039, 0.17, 0.8734], ["O", 0.9986, 0.4924, 0.9623], ["O", 0.4653, 0.3755, 0.8313], ["Si", 0.7452, 0.7579, 0.9416], ["Al", 0.088, 0.8762, 0.7906], ["Si", 0.3251, 0.3912, 0.8216], ["O", 0.9876, 0.8459, 0.6766], ["O", 0.3645, 0.1897, 0.9648], ["O", 0.7809, 0.7416, 0.7718], ["Al", 0.5006, 0.8321, 0.9491], ["N", 0.2782, 0.6934, 0.7371], ["Si", 0.0557, 0.1506, 0.8477], ["O", 0.5369, 0.2119, 0.7703], ["O", 0.7134, 0.8894, 0.8088], ["O", 0.5225, 0.3248, 0.9174], ["Si", 0.7798, 0.7772, 0.8056], ["Si", 0.7324, 0.0126, 0.6516], ["O", 0.0822, 0.7641, 0.7179], ["Al", 0.6867, 0.2672, 0.7944], ["Si", 0.1972, 0.516, 0.7247], ["Si", 0.4789, 0.626, 0.906], ["O", 0.0065, 0.1825, 0.7573], ["N", 0.7519, 0.4316, 0.8176], ["Al", 0.1617, 0.6667, 0.9479], ["O", 0.2533, 0.6458, 0.8627], ["Al", 0.4834, 0.0309, 0.852], ["O", 0.5018, 0.7089, 0.6812], ["N", 0.6371, 0.0219, 0.6798], ["Si", 0.3221, 0.8593, 0.6453], ["Si", 0.5814, 0.922, 0.8092], ["O", 0.5682, 0.1969, 0.7123], ["Si", 0.9911, 0.9909, 0.6678], ["Si", 0.5095, 0.3308, 0.9515], ["Si", 0.9062, 0.3401, 0.9415], ["Si", 0.9153, 0.2643, 0.749], ["Si", 0.253, 0.8163, 0.7151], ["N", 0.6541, 0.8179, 0.9628], ["O", 0.01, 0.1269, 0.8135], ["O", 0.976, 0.4638, 0.8669], ["O", 0.4675, 0.9852, 0.6303], ["O", 0.6304, 0.6435, 0.9183], ["O", 0.4953, 0.6352, 0.8706], ["O", 0.302, 0.9691, 0.8593], ["O", 0.8287, 0.1517, 0.6315], ["O", 0.5024, 0.9831, 0.9639], ["O", 0.6542, 0.3354, 0.9658], ["Al", 0.3832, 0.3858, 0.7551], ["O", 0.2078, 0.3071, 0.8474], ["O", 0.4685, 0.7695, 0.9141], ["O", 0.8065, 0.1859, 0.7221], ["O", 0.3375, 0.4764, 0.9145], ["O", 0.3562, 0.2276, 0.7334], ["O", 0.2648, 0.4049, 0.7289], ["O", 0.6595, 0.8696, 0.6304], ["O", 0.0355, 0.4267, 0.7374], ["O", 0.4731, 0.852, 0.7821], ["O", 0.8289, 0.6221, 0.6322], ["O", 0.3238, 0.681, 0.9647], ["Si", 0.9365, 0.7096, 0.698], ["O", 0.5028, 0.4702, 0.9655], ["Si", 0.048, 0.9917, 0.9274], ["O", 0.3398, 0.1928, 0.6303], ["Si", 0.3435, 0.672, 0.6731], ["N", 0.3109, 0.8152, 0.6804], ["O", 0.5492, 0.5347, 0.7496], ["O", 0.3268, 0.697, 0.6355], ["O", 0.0254, 0.3393, 0.9187], ["O", 0.2026, 0.807, 0.7873], ["Si", 0.4579, 0.1466, 0.7395], ["Al", 0.6435, 0.322, 0.8934], ["Al", 0.8826, 0.5446, 0.8481], ["O", 0.3693, 0.3514, 0.6778], ["O", 0.1294, 0.0347, 0.7745], ["O", 0.9376, 0.1708, 0.8663], ["O", 0.13, 0.6364, 0.9121], ["N", 0.3556, 0.958, 0.739], ["N", 0.2691, 0.3218, 0.7879], ["Si", 0.3477, 0.3396, 0.644], ["O", 0.9721, 0.4816, 0.6317], ["O", 0.8015, 0.3283, 0.9133], ["Si", 0.1019, 0.1665, 0.7832], ["O", 0.3687, 0.5642, 0.8212], ["Si", 0.1353, 0.9105, 0.8713], ["Si", 0.3997, 0.6691, 0.8489], ["Si", 0.83, 0.4646, 0.6509], ["O", 0.8742, 0.8845, 0.922], ["O", 0.9447, 0.8237, 0.8139], ["O", 0.7849, 0.3186, 0.6738], ["O", 0.1671, 0.34, 0.9653]]}, "definitions": "The barrier for holes is the channel's valence edge less the insulator's, and that for electrons is the insulator's conduction edge less the channel's. By our own rule, the glass's valence edge passes over one filled level for every 20 anions, which in oxides usually puts it 0.2 to 0.7 eV under the highest, and with nitrogen can put it further. Its conduction edge passes over up to as many empty levels that are spread over fewer than ten atoms.", "run_times": ["r²SCAN and HSE06 on the channel's crystal (8 atoms): 8 s on 16 vCPUs (Intel Xeon).", "melt, quench and vibrations of the glass with PET-MAD, 6 runs (119 atoms): 1,341 to 2,160 s each on 4 vCPUs (AMD EPYC, Intel Xeon).", "r²SCAN relaxation of the glass in the DFT code, 6 runs (119 atoms): 107 to 405 s each on 16 vCPUs (AMD EPYC, Intel Xeon).", "levels of the glass in the DFT code, once with HSE06 and twice with dielectric-dependent PBE0, 6 runs (119 atoms): 224 to 442 s each on 16 vCPUs (AMD EPYC, Intel Xeon).", "melt and quench of the insulator on the channel with PET-MAD, 10 runs (290 atoms): 840 to 3,202 s each on 16 vCPUs (AMD EPYC, Intel Xeon).", "r²SCAN relaxation of the stack in the DFT code, 10 runs (386 atoms): 138 to 416 s each on 16 vCPUs (AMD EPYC, Intel Xeon)."]}